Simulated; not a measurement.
{"material": "amorphous Sb₁₀Si₅Se₄₉.₃Te₃₅.₇", "family": "chalcogenide glasses", "design": {"Ge": 0, "As": 0, "Sb": 10, "Si": 5, "Ga": 0, "chalcogens": {"Se": 58, "Te": 42}}, "nominal_atomic_percent": {"Sb": 10, "Si": 5, "Se": 49.3, "Te": 35.7}, "method": "One small cell of this glass, which a learned potential quenched from the melt. r²SCAN-D3 in the DFT code relaxed the atoms without spin, in a cell whose volume the potential had set, and HSE06 was run on the result. A gap lies between a cell's highest filled and lowest empty levels at Γ. The gap without tail states leaves about four orbitals per hundred atoms out of each band. The formation energy is from the elements' crystals, with no correction. The quench is many orders of magnitude faster than any real melt's, and the glass has no hydrogen or pores, so a deposited film may be denser or lighter. This composition may crystallise or unmix when it is really melted. In tests r²SCAN-D3 lowered the potential's resting cells by 20 to 75 meV/atom, so the potential's structures are approximate. No glass with Sb and without Ge was compared with measurements. In such selenides this potential has given Sb four Se at 2.72 Å, where measured Ge–Ga–Sb–Se glasses have three at 2.58 Å, so this network may be its artefact.", "check_against_measurements": "None of these values has been checked against measurements.", "atoms_in_the_cell": {"Sb": 8, "Se": 40, "Si": 4, "Te": 29}, "shows_crystalline_order": false, "formation_energy_ev_per_atom": -0.037, "relaxation": {"converged": true, "steps": 37, "energy_change_ev": -2.977, "largest_force_left_ev_per_angstrom": 0.055}, "structure_from_the_learned_potential": {"cubic_cell_side_angstrom": 13.897, "positions_angstrom": {"Sb": [[13.663, 2.844, 9.278], [0.09, 6.497, 10.313], [0.12, 7.565, 2.5], [7.401, 13.001, 3.093], [3.686, 5.357, 8.746], [9.88, 1.636, 13.764], [3.373, 9.188, 8.997], [11.552, 10.958, 5.485]], "Se": [[11.221, 7.624, 7.203], [8.671, 7.482, 3.98], [2.649, 6.449, 10.886], [4.106, 11.0, 7.205], [12.284, 1.105, 12.462], [4.496, 0.322, 11.832], [9.576, 12.36, 10.568], [5.59, 1.225, 7.989], [11.796, 6.208, 2.577], [3.581, 7.394, 7.144], [6.514, 3.337, 7.396], [5.118, 5.785, 4.092], [5.81, 10.823, 12.681], [8.967, 10.81, 5.896], [3.959, 2.51, 3.205], [2.681, 10.552, 0.899], [5.449, 13.213, 4.86], [7.686, 2.463, 1.382], [0.756, 9.361, 8.842], [1.119, 2.197, 0.697], [6.207, 6.061, 9.437], [11.669, 13.496, 4.878], [5.572, 13.54, 1.311], [13.406, 12.682, 1.277], [10.248, 7.35, 10.993], [1.609, 5.443, 2.726], [11.955, 5.348, 0.398], [0.137, 8.064, 5.075], [13.489, 4.216, 11.499], [2.29, 2.206, 9.716], [10.287, 1.924, 9.238], [7.212, 10.461, 2.57], [9.561, 2.164, 5.327], [8.603, 4.502, 2.001], [3.41, 12.546, 10.554], [11.419, 1.847, 1.999], [2.151, 13.39, 3.074], [11.027, 10.201, 3.033], [6.919, 9.391, 9.196], [13.515, 12.988, 9.946]], "Si": [[8.953, 9.769, 3.865], [4.327, 0.234, 3.112], [13.063, 0.979, 0.704], [1.835, 1.737, 2.832]], "Te": [[9.342, 12.781, 0.337], [1.201, 12.142, 11.79], [9.9, 13.486, 8.365], [11.569, 9.07, 13.556], [11.083, 4.134, 5.882], [0.396, 5.067, 7.673], [2.924, 5.871, 0.578], [3.848, 9.158, 12.981], [6.215, 11.741, 8.431], [0.188, 8.285, 12.884], [5.492, 6.14, 1.549], [5.536, 3.324, 12.162], [7.273, 3.225, 4.931], [0.381, 11.751, 7.823], [6.2, 6.027, 11.99], [3.052, 1.345, 7.448], [10.109, 4.945, 9.985], [0.24, 2.864, 4.451], [7.938, 2.292, 10.973], [10.975, 9.102, 9.237], [9.309, 5.803, 7.42], [13.692, 0.617, 6.116], [11.861, 11.851, 13.198], [9.467, 5.498, 13.605], [7.629, 9.354, 11.694], [7.06, 13.561, 11.358], [1.423, 10.255, 4.829], [6.454, 7.601, 5.283], [3.428, 9.434, 3.062]]}}, "structure_relaxed_by_dft": {"cubic_cell_side_angstrom": 13.897, "positions_angstrom": {"Sb": [[13.545, 3.069, 9.58], [13.738, 6.786, 10.344], [13.628, 7.57, 2.519], [7.81, 12.92, 3.118], [3.368, 5.31, 8.878], [10.077, 1.705, 13.763], [3.357, 9.245, 8.783], [11.79, 10.921, 5.55]], "Se": [[11.509, 7.401, 6.976], [8.622, 7.355, 4.311], [2.453, 6.844, 10.762], [4.359, 10.904, 7.058], [12.595, 0.995, 12.304], [4.352, 0.287, 12.148], [9.048, 11.824, 9.906], [5.335, 1.642, 7.988], [11.622, 5.958, 2.8], [3.569, 7.255, 7.09], [6.42, 3.686, 7.335], [5.234, 5.717, 4.134], [6.065, 10.682, 12.799], [9.142, 10.85, 6.044], [4.298, 2.528, 2.863], [3.046, 10.742, 1.284], [6.06, 13.604, 4.973], [7.854, 2.176, 1.37], [0.721, 9.354, 8.186], [1.534, 1.817, 0.522], [5.963, 5.984, 9.805], [11.912, 13.269, 4.4], [5.869, 13.34, 1.428], [13.525, 12.5, 1.038], [10.386, 7.493, 10.643], [1.392, 5.486, 2.508], [11.763, 5.43, 0.499], [0.337, 7.99, 5.019], [13.511, 4.569, 11.713], [2.101, 2.197, 10.022], [9.663, 1.751, 9.873], [7.33, 10.351, 2.818], [9.439, 1.848, 5.51], [8.319, 4.465, 1.789], [3.589, 12.619, 10.425], [11.741, 1.766, 1.881], [2.536, 13.534, 3.532], [11.075, 10.017, 3.175], [6.543, 9.052, 9.208], [13.611, 12.712, 9.857]], "Si": [[9.021, 9.586, 4.112], [4.742, 0.289, 3.232], [13.338, 0.87, 0.519], [2.15, 1.739, 2.732]], "Te": [[9.343, 12.824, 13.778], [1.51, 11.574, 11.31], [9.314, 13.778, 8.265], [11.462, 9.183, 13.541], [11.405, 3.382, 6.393], [0.38, 5.003, 7.713], [3.053, 5.764, 0.613], [3.972, 9.234, 13.412], [6.608, 11.581, 8.527], [0.109, 8.506, 12.777], [5.14, 7.061, 1.893], [4.757, 3.301, 12.42], [7.488, 3.4, 5.017], [0.583, 11.806, 7.61], [5.952, 5.871, 12.341], [2.85, 1.641, 7.63], [10.111, 5.065, 9.747], [0.35, 2.919, 4.063], [7.343, 2.621, 11.381], [10.266, 9.016, 8.47], [9.608, 5.63, 7.053], [13.349, 0.928, 5.853], [11.911, 11.953, 13.002], [9.264, 5.65, 13.647], [7.581, 9.078, 11.578], [6.742, 13.83, 11.325], [1.118, 10.322, 4.364], [6.284, 7.456, 5.644], [3.776, 10.145, 3.731]]}}, "run_times": ["a learned potential's quench at 0.5 K/ps in LAMMPS, 4 melts to a run, 4 runs (400 to 401 atoms): 4,452 to 5,981 s each on 4 vCPUs (AMD EPYC).", "a learned potential's quench of 6 small cells in LAMMPS (81 atoms): 153 s on 4 vCPUs (Intel Xeon).", "r²SCAN-D3 relaxation, 6 runs (79 to 81 atoms): 188 to 1,106 s each on 16 vCPUs (AMD EPYC, Intel Xeon).", "r²SCAN-D3 single point, 6 runs (79 to 81 atoms): 9 to 24 s each on 16 vCPUs (AMD EPYC, Intel Xeon).", "HSE06 single point, 6 runs (79 to 81 atoms): 29 to 45 s each on 16 vCPUs (AMD EPYC, Intel Xeon)."]}